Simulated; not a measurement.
{"formula": "BaMgRuIn2", "space_group": "P4/mmm", "property": "orbital make-up of the electronic states", "method": {"name": "r²SCAN, with Löwdin's projections of the states", "program": "our DFT code", "known_error": "In our tests on 61 crystals, our DFT code and VASP agreed within 0.05 eV on a centre and 1 point on a share nine times in ten, but another choice of orbitals often changes a share by 10 to 60% of itself, and typically moves a centre by 0.1 eV, or by 0.3 for an early metal's d and 0.7 for a metal's p."}, "notes": ["Our DFT code projects the states on free atoms' orbitals, made orthogonal by Löwdin's method, and our own script averages over energy, so counts and shares are approximate.", "A shell's centre is the mean energy of the middle 80% of its filled states, over all its element's atoms, and its marks are the means around their 10% and 90% points. Its count includes its share of the bonds, so a formally empty shell has one too.", "Energies are from the Fermi level, and states are counted down to −12 eV, or −17 for Ba 5p, In 5s and In 5p. A shell may have gaps between its marks, so its centre is a mean and needn't be a level. Weight in a distant band can pull a mark far out, and the centre too.", "Densities of states are of both spins, and are converged to about 5%, except beside narrow peaks and in dips. Those at the Fermi level are averaged over about 0.1 eV, so beside a steep edge they take in its tail.", "The rest of the states lies in shells that aren't named, such as most elements' outer s, or in no orbital, as between the atoms. Most metals' empty p shells aren't projected on, so their neighbours' counts and shares take in part of that weight.", "The empty d shell of Ba is projected on for the shares, and not for the counts.", "The d shell of Ba is wide enough to take in part of the neighbours' states, so its weight at the Fermi level can be too high.", "These states are calculated without spin–orbit coupling, which would split Ba 5p and In 5p."], "values": {"filled_shells": {"Ba 5p": {"electrons_per_atom": 5.9, "centre_eV": -14.4, "lower_mark_eV": -14.7, "upper_mark_eV": -14.3}, "Ru 4d": {"electrons_per_atom": 7.8, "centre_eV": -2.05, "lower_mark_eV": -3.2, "upper_mark_eV": -1.2}, "In 5s": {"electrons_per_atom": 1.4, "centre_eV": -5.5, "lower_mark_eV": -6.9, "upper_mark_eV": -3.5}, "In 5p": {"electrons_per_atom": 2.4, "centre_eV": -2.16, "lower_mark_eV": -5.3, "upper_mark_eV": -0.6}}, "states_at_the_fermi_level_per_eV_per_atom": 0.41, "mean_states_per_eV_per_atom_in_ranges_from_the_fermi_level": {"−1.5 to 0 eV": 0.45, "−0.3 to 0 eV": 0.29, "0 to 0.3 eV": 0.59, "0 to 1.5 eV": 0.52}, "shares_at_the_fermi_level_percent": {"Ba 5d": 40, "In 5p": 27, "Ru 4d": 26, "In 5s": 1, "the rest": 7}, "states_at_the_fermi_level_per_eV_per_atom_of_its_element": {"Ba 5d": 0.82, "Ru 4d": 0.53, "In 5s": 0.012, "In 5p": 0.28}}, "structure": {"cell": {"a": 5.19, "c": 5.112}, "sites": [["Ba", "1a", 0, 0, 0], ["Mg", "1c", 0.5, 0.5, 0], ["Ru", "1d", 0.5, 0.5, 0.5], ["In", "2e", 0, 0.5, 0.5]], "relaxed_in": "r²SCAN", "starting_structure": "a calculated one from the Alexandria database"}, "ground_state": {"method": "r²SCAN", "program": "our DFT code", "energy_above_hull_meV_per_atom": 103, "magnetic_order": "none"}, "notes_on_the_results": {"notes": ["Within 1.5 eV of the Fermi level the density of states, per eV and atom and averaged over about 0.1 eV, is highest (1.15) at the lower end of that range. Within 1.5 eV of the Fermi level it is lowest (0.23) at +0.70 eV."]}, "run_times": {"this_property": ["Our DFT code, r²SCAN single point with density of states, 2 runs (5 atoms, 7×7×7 k-mesh, 13×13×13 k-mesh for the density of states): 17 to 18 s each on 4 vCPUs (AMD EPYC).", "Of these, the runs added for the analysis of the shells (methods run: r²SCAN) used 72 vCPU-seconds.", "Of these, the runs added for the analysis of the Fermi level (methods run: r²SCAN) used 68 vCPU-seconds.", "A calculation may also rest on runs that weren't added for it."]}}